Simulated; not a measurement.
{"formula": "C8H8BF2LiN2O4", "space_group": "P2_1/m", "property": "refractive index and optical absorption", "method": {"name": "r²SCAN+rVV10 by independent particles, moved to HSE06's gap, without excitons, local fields, phonons or spin–orbit coupling", "program": "dft", "known_error": "In our tests on 54 crystals with direct gaps over 1.2 eV, it missed the refractive index measured below the gap by 3% on average, while Abbe numbers were about a quarter too high, and absorption near the edge was often only half the measured."}, "notes": ["Local fields, which are strong in a molecule or a molecular ion, would lower the index most along its bonds, and can halve the birefringence, though they hardly changed a carbonate's.", "The remaining notes are on the crystal's structure and ground state.", "The gap in r²SCAN+rVV10 is typically 20 to 30% too narrow, by our tests."], "caution": "The crystal's structure or ground state is in some doubt; see the notes after the results.", "values": {"refractive_index_at_long_wavelengths": 1.55, "electronic_permittivity": 2.41, "refractive_index_at_589_nm": 1.57, "refractive_index_at_589_nm_by_polarisation": {"at 53° from c": 1.46, "along b": 1.55, "at 28° from a": 1.68}, "birefringence_at_long_wavelengths": 0.211, "birefringence_at_589_nm": 0.223, "abbe_number": 60, "onset_of_direct_absorption_at_1_per_μm_eV": 5.66, "onset_above_band_gap_eV": 0.08, "onset_of_direct_absorption_at_10_per_μm_eV": 6.72, "direct_absorption_at_589_nm_per_μm": 0, "efficiency_of_an_ideal_solar_cell_0.5_μm_thick_by_direct_absorption_percent": 0.0}, "structure": {"cell": {"a": 6.195, "b": 15.369, "c": 6.029, "beta": 115.08}, "sites": [["Li", "2e", 0.1846, 0.25, 0.4285], ["B", "2e", 0.6415, 0.25, 0.9575], ["C", "4f", 0.0764, 0.6089, 0.3712], ["C", "4f", 0.1105, 0.5275, 0.03], ["C", "4f", 0.2271, 0.5539, 0.3006], ["C", "4f", 0.4305, 0.2002, 0.1634], ["O", "4f", 0.3341, 0.1568, 0.2631], ["O", "4f", 0.4493, 0.6729, 0.956], ["N", "4f", 0.0425, 0.1524, 0.571], ["H", "4f", 0.0667, 0.5854, 0.9148], ["H", "4f", 0.2443, 0.0092, 0.9956], ["H", "4f", 0.2696, 0.4957, 0.4158], ["H", "4f", 0.393, 0.5895, 0.3446], ["F", "2e", 0.5485, 0.25, 0.7046], ["F", "2e", 0.8874, 0.25, 0.0605]], "relaxed_in": "r²SCAN+rVV10", "starting_structure": "a measured one from the Crystallography Open Database"}, "ground_state": {"method": "r²SCAN+rVV10", "program": "dft", "energy_above_hull_meV_per_atom": 226, "magnetic_order": "none"}, "notes_on_the_results": {"notes": ["Every transition is moved up by 1.39 eV, which makes the least direct gap 5.63 eV, as in HSE06. The band gap in HSE06 is 5.59 eV, and without phonons nothing is absorbed between the two.", "The transition across r²SCAN+rVV10's least direct gap, at Γ, is forbidden or nearly so: its Kane energy 2|p|²/m is under 0.01 eV. No transition at that point up to 3.0 eV higher has a mean Kane energy of 1 eV.", "Some polarisation reaches 1 per μm at 5.66 eV, and each has done so by 6.43 eV. But they don't all reach it at once until 6.67 eV.", "Up to 13 eV, the mean ε₂, smoothed, has peaks of 1.5 at 7.1 eV, 4.6 at 9.4 eV and 2.0 at 10.7 eV.", "The onsets share the error of HSE06's gap. In our tests on crystals other than halides to which it gave 4 to 6 eV, HSE06 missed 14 measured band gaps by 0.4 eV on average, nearly always too narrow, and 28 edges of absorption by as much, either way.", "The remaining notes are on the crystal's structure and ground state.", "Its volume ends 6% smaller than in the measured structure from which it began."]}, "run_times": {"this_property": ["HSE06 single point with band energies (52 atoms, 12 k-points, bands at 6 k-points): 36 s on 16 vCPUs (AMD EPYC).", "r²SCAN+rVV10 single point with independent-particle optics, 2 runs (52 atoms, 30 k-points): 26 s (1 k-point for the optics, 79 empty bands) and 4.4 min (126 empty bands) on 16 vCPUs (AMD EPYC).", "Together these used 87 vCPU-minutes."]}}